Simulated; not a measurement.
{"material": "amorphous SiO₂/largely crystalline HfO₂ with an oxide layer of 75% Yb and 25% Ba", "family": "dipole layers between amorphous silica and largely crystalline hafnia", "design": {"dopant": "Ba", "codopant": "Yb", "share": 75}, "added_cations_1e14_per_cm2": {"Ba": 1.81, "Yb": 5.44}, "method": "Learned potentials made this structure. NEP89 quenched the two films, and PET-MAD relaxed them, and then, with every mass set to 25 u, melted the middle of the stack at 5000 K, held it at 3200 K for 4.5 ps, cooled it to 1400 K in 9 ps and then to 100 K, and relaxed it. r²SCAN in VASP at 420 eV (PAW, Γ point, dipole correction) then relaxed it for up to 12 steps, towards 0.12 eV/Å. Atoms tagged 0 stayed where the potentials put them, and those tagged 2 moved as one body. A threshold shift is the vacuum step of a blank, which is the same stack with a layer of HfO₂, less this stack's. The learned potential is poor for open 4f shells, so it melted Lu in place of Yb, and only the DFT relaxation tells the two apart. There Yb is trivalent, with its 4f electrons held in the core, so their levels are left out of the gap. Our DFT code has no PAW file of Eu, Gd or Yb with 4f in the core, so VASP calculated these cells. The undoped ones are our DFT code's.", "check_against_measurements": "This method missed its check: for six elements, differences between mean shifts were 0.32 V off, where 0.25 was allowed and predicting no change gives 0.44. That supports a large change's direction, and not its size. The other quantities are unchecked. No measured shift was compared for Ba. No measured shift was compared for Yb.", "limits": "There is no silicon channel, gate metal or fixed charge, and the layer was put at the interface by hand. The potentials have no explicit long-range electrostatics. PET-MAD's energies favour large dipoles more than r²SCAN's do, so it probably exaggerates differences between layers. The slab's free faces can set its gap. The melt's height is fixed by an assumed volume for each oxide, which the added thickness mostly repeats.", "note": "This is one small glass. Its step scatters from glass to glass by 0.6 to 1.2 V, depending on the layer, so only the mean of many is a prediction. A state's shares are of its weight inside VASP's PAW spheres, and another division would give other shares.", "zero_of_the_shifts": "The blank only adds HfO₂ to HfO₂, which should shift nothing, yet its vacuum step lies 0.26 ± 0.05 V from that of the stack with no layer, for an unknown cause. So the zero of these shifts is unsure by about that much, and those from the blank were mostly more negative than the measured ones.", "threshold_shift_of_all_cells_V": {"mean": -0.688, "standard_error": 0.084, "cells": 128, "mean_from_the_stack_with_no_layer": -0.423}, "r2SCAN": {"vacuum_step_hafnia_less_silica_eV": -2.094, "slab_gap_eV": 3.375, "highest_filled_state_shares": {"O": 0.81, "Si": 0.0, "Hf": 0.01, "Yb": 0.15, "Ba": 0.04}, "lowest_empty_state_shares": {"O": 0.2, "Si": 0.0, "Hf": 0.8, "Yb": 0.0, "Ba": 0.0}, "threshold_shift_V": 1.067, "largest_force_left_eV_per_angstrom": 0.283, "dopants": {"Ba": {"effective_coordination_number": 5.57, "oxygen_bond_angstrom": 2.758, "share_of_its_oxygens_on_Si": 0.38, "share_of_its_oxygens_on_Hf": 0.54}, "Yb": {"effective_coordination_number": 4.67, "oxygen_bond_angstrom": 2.155, "share_of_its_oxygens_on_Si": 0.33, "share_of_its_oxygens_on_Hf": 0.62}}, "Si_O_Si_bridges": 44, "oxygens_on_one_Si": 8, "O_O_bonds": 0}, "structure_from_the_learned_potentials": {"cell_angstrom": [10.5, 10.5, 29.0], "elements": "O Si O Si O O O O O O Si O Si O O O O Si O Si O O O Si O O Si O O O O Si Si Si O O Si O Si O O O O O O O Si Si Si O Si O Si Si O Si O O O O Si O Si Si O O O O O O Si O O Hf O O O O O O O Hf O O Hf O O Hf Hf Hf Hf O O O O O Hf O O O O O Hf O Hf Hf Hf O Hf O Hf Hf O O O Hf O Hf Hf O O O O Hf O O O O O O Hf O O Hf O O Hf O O Hf Hf O O O Yb O Yb O O O O O O Yb O Yb O O Ba Yb O Yb Ba", "tags": "1000110001011011010110111001100111110001110011100010011110000100000001001121121222111222111222112121122121211221121121122122122221122211211222111111111111111111111", "positions_angstrom": [[4.975, 4.106, 12.907], [8.499, 0.38, 6.321], [6.005, 5.307, 7.913], [9.253, 5.872, 6.856], [5.07, 0.863, 13.477], [7.166, 3.607, 9.519], [2.183, 1.842, 8.101], [8.112, 10.235, 7.764], [0.698, 2.908, 6.181], [6.075, 9.107, 9.287], [9.8, 2.844, 7.028], [9.821, 6.097, 13.269], [0.996, 2.162, 9.164], [5.594, 0.103, 7.294], [3.04, 3.156, 11.562], [1.324, 3.714, 9.566], [1.512, 9.627, 7.77], [6.696, 8.708, 10.719], [10.091, 1.973, 8.365], [9.134, 6.984, 9.814], [4.685, 4.145, 9.992], [7.318, 10.379, 5.309], [6.865, 1.079, 9.495], [4.664, 3.441, 11.484], [7.572, 0.764, 13.749], [7.854, 5.862, 6.023], [1.434, 7.113, 6.006], [10.387, 1.118, 13.066], [2.648, 8.06, 9.753], [1.994, 0.681, 5.741], [9.397, 4.352, 7.394], [1.646, 7.285, 10.826], [10.272, 1.997, 11.752], [1.719, 4.051, 11.1], [7.904, 4.21, 13.016], [5.729, 7.666, 11.528], [5.011, 2.874, 6.106], [5.503, 6.865, 5.805], [4.252, 7.87, 5.813], [8.192, 8.205, 10.334], [4.905, 6.71, 14.033], [0.752, 1.354, 10.554], [9.069, 6.907, 8.119], [4.816, 9.271, 5.097], [0.184, 7.295, 10.135], [7.43, 6.738, 13.175], [7.296, 2.286, 10.445], [2.5, 8.381, 8.162], [2.096, 2.129, 6.497], [8.59, 2.023, 6.298], [5.978, 7.468, 13.144], [5.71, 4.23, 5.525], [5.738, 3.947, 8.789], [8.498, 5.614, 12.5], [8.659, 5.777, 10.841], [6.316, 10.405, 13.196], [1.977, 5.66, 11.259], [1.685, 7.072, 7.626], [0.053, 6.23, 5.888], [9.991, 10.393, 6.015], [1.025, 9.971, 6.24], [5.996, 2.425, 11.483], [6.66, 10.376, 8.476], [6.28, 5.552, 6.312], [3.852, 8.416, 7.28], [5.303, 1.534, 5.224], [3.381, 3.003, 6.072], [5.571, 2.79, 7.65], [1.128, 8.597, 5.412], [0.458, 3.498, 11.985], [5.718, 0.02, 5.671], [2.946, 6.941, 5.321], [5.33, 2.818, 19.39], [1.284, 4.754, 16.751], [6.426, 9.286, 22.083], [6.338, 6.622, 18.91], [1.078, 0.026, 20.315], [6.424, 4.039, 22.084], [2.214, 4.805, 14.938], [8.177, 3.713, 23.895], [8.176, 8.965, 23.896], [4.674, 5.154, 22.378], [3.116, 1.312, 18.832], [0.794, 0.081, 15.606], [10.029, 1.382, 19.866], [9.925, 9.288, 22.079], [1.183, 1.271, 23.842], [8.175, 10.402, 22.369], [2.82, 6.447, 19.605], [2.912, 3.058, 19.792], [8.847, 3.268, 17.414], [9.928, 1.313, 21.888], [4.677, 1.271, 23.842], [2.923, 4.04, 22.085], [7.198, 4.392, 17.604], [0.466, 2.828, 16.742], [4.677, 10.401, 22.37], [4.868, 10.34, 20.27], [1.174, 3.711, 23.903], [3.07, 3.794, 17.945], [5.378, 3.441, 15.667], [6.426, 6.564, 21.893], [2.925, 7.817, 23.474], [1.547, 7.954, 19.683], [2.925, 2.564, 23.47], [4.634, 2.377, 17.193], [9.926, 2.567, 23.47], [4.102, 8.048, 19.655], [1.586, 1.091, 17.039], [1.171, 8.964, 23.897], [1.175, 5.152, 22.377], [2.785, 9.738, 19.578], [2.048, 8.116, 14.985], [2.928, 1.317, 21.882], [8.266, 0.083, 20.236], [6.451, 1.023, 19.523], [4.671, 3.711, 23.898], [5.998, 8.151, 20.013], [8.663, 9.539, 17.938], [9.929, 4.036, 22.083], [8.168, 1.274, 23.84], [0.982, 2.686, 19.69], [1.182, 6.524, 23.846], [1.174, 10.404, 22.369], [8.202, 5.184, 20.29], [2.93, 6.567, 21.89], [2.924, 9.292, 22.088], [9.925, 6.563, 21.893], [8.177, 6.523, 23.848], [1.353, 5.207, 20.249], [6.466, 4.704, 19.408], [6.424, 1.314, 21.884], [4.677, 8.961, 23.896], [6.426, 7.815, 23.474], [6.784, 9.336, 18.687], [8.591, 9.461, 16.035], [9.926, 7.819, 23.472], [4.442, 5.101, 20.23], [10.044, 0.533, 18.026], [6.424, 2.566, 23.468], [8.177, 5.153, 22.375], [4.676, 6.521, 23.852], [3.25, 1.536, 16.086], [9.968, 4.895, 17.909], [9.346, 0.741, 14.91], [6.115, 1.122, 17.592], [1.213, 8.075, 16.82], [6.751, 10.024, 11.656], [1.747, 7.985, 12.245], [6.134, 8.923, 13.873], [0.27, 6.293, 15.875], [8.732, 2.122, 11.16], [2.281, 6.319, 17.66], [10.005, 6.265, 19.611], [8.363, 2.541, 15.635], [1.264, 6.548, 13.874], [9.584, 7.853, 18.177], [8.298, 2.384, 19.153], [2.556, 10.21, 13.64], [4.247, 4.886, 14.65], [2.299, 9.701, 17.704], [6.684, 2.741, 13.957], [8.287, 6.631, 15.774]]}, "structure_after_r2SCAN": {"cell_angstrom": [10.5, 10.5, 29.0], "elements": "O Si O Si O O O O O O Si O Si O O O O Si O Si O O O Si O O Si O O O O Si Si Si O O Si O Si O O O O O O O Si Si Si O Si O Si Si O Si O O O O Si O Si Si O O O O O O Si O O Hf O O O O O O O Hf O O Hf O O Hf Hf Hf Hf O O O O O Hf O O O O O Hf O Hf Hf Hf O Hf O Hf Hf O O O Hf O Hf Hf O O O O Hf O O O O O O Hf O O Hf O O Hf O O Hf Hf O O O Yb O Yb O O O O O O Yb O Yb O O Ba Yb O Yb Ba", "tags": "1000110001011011010110111001100111110001110011100010011110000100000001001121121222111222111222112121122121211221121121122122122221122211211222111111111111111111111", "positions_angstrom": [[5.061, 4.246, 12.849], [8.499, 0.38, 6.321], [6.005, 5.307, 7.913], [9.253, 5.872, 6.856], [5.103, 0.739, 13.482], [7.152, 3.623, 9.537], [2.183, 1.842, 8.101], [8.112, 10.235, 7.764], [0.698, 2.908, 6.181], [6.12, 9.156, 9.38], [9.8, 2.844, 7.028], [9.931, 6.226, 13.182], [1.006, 2.199, 9.154], [5.594, 0.103, 7.294], [3.057, 3.238, 11.622], [1.377, 3.75, 9.546], [1.512, 9.627, 7.77], [6.858, 8.836, 10.783], [10.091, 1.973, 8.365], [9.172, 7.03, 9.799], [4.666, 4.153, 9.974], [7.318, 10.379, 5.309], [6.841, 1.1, 9.484], [4.69, 3.505, 11.479], [7.616, 0.982, 13.923], [7.854, 5.862, 6.023], [1.434, 7.113, 6.006], [10.416, 1.262, 13.033], [2.71, 8.072, 9.729], [1.994, 0.681, 5.741], [9.397, 4.352, 7.394], [1.679, 7.329, 10.78], [10.258, 2.103, 11.701], [1.745, 4.134, 11.084], [8.103, 4.184, 12.897], [5.918, 7.801, 11.62], [5.011, 2.874, 6.106], [5.503, 6.865, 5.805], [4.252, 7.87, 5.813], [8.325, 8.324, 10.322], [4.893, 6.949, 14.009], [0.777, 1.413, 10.558], [9.069, 6.907, 8.119], [4.816, 9.271, 5.097], [0.24, 7.275, 10.063], [7.447, 6.608, 13.323], [7.277, 2.292, 10.449], [2.5, 8.381, 8.162], [2.096, 2.129, 6.497], [8.59, 2.023, 6.298], [6.132, 7.548, 13.216], [5.71, 4.23, 5.525], [5.738, 3.947, 8.789], [8.595, 5.662, 12.512], [8.641, 5.872, 10.848], [6.488, 10.477, 13.298], [2.05, 5.734, 11.23], [1.685, 7.072, 7.626], [0.053, 6.23, 5.888], [9.991, 10.393, 6.015], [1.025, 9.971, 6.24], [5.984, 2.448, 11.503], [6.66, 10.376, 8.476], [6.28, 5.552, 6.312], [3.852, 8.416, 7.28], [5.303, 1.534, 5.224], [3.381, 3.003, 6.072], [5.571, 2.79, 7.65], [1.128, 8.597, 5.412], [0.449, 3.598, 11.922], [5.718, 0.02, 5.671], [2.946, 6.941, 5.321], [5.585, 3.716, 19.306], [1.397, 5.643, 16.785], [6.739, 10.242, 21.979], [6.747, 7.486, 18.745], [1.392, 1.014, 20.219], [6.737, 4.996, 21.98], [2.224, 5.479, 14.978], [8.49, 4.67, 23.791], [8.489, 9.921, 23.792], [4.987, 6.11, 22.274], [3.303, 2.286, 18.661], [1.046, 0.769, 15.529], [10.336, 2.297, 19.769], [10.238, 10.244, 21.976], [1.496, 2.227, 23.739], [8.488, 11.359, 22.266], [3.098, 7.432, 19.51], [3.112, 4.027, 19.728], [9.038, 3.992, 17.248], [10.241, 2.269, 21.785], [4.99, 2.227, 23.738], [3.235, 4.997, 21.981], [7.422, 5.18, 17.476], [0.638, 3.631, 16.758], [4.989, 11.358, 22.267], [5.1, 11.289, 20.194], [1.486, 4.668, 23.799], [3.313, 4.815, 17.915], [5.635, 4.053, 15.606], [6.738, 7.52, 21.789], [3.238, 8.774, 23.371], [1.98, 8.964, 19.863], [3.238, 3.521, 23.366], [4.799, 3.217, 17.212], [10.238, 3.523, 23.367], [4.448, 8.967, 19.311], [1.815, 1.906, 16.89], [1.484, 9.921, 23.793], [1.488, 6.108, 22.274], [3.072, 10.642, 19.465], [2.078, 8.766, 14.768], [3.241, 2.274, 21.779], [8.608, 0.991, 20.155], [6.698, 1.894, 19.447], [4.984, 4.668, 23.795], [6.269, 8.924, 19.898], [9.009, 10.34, 18.13], [10.241, 4.993, 21.98], [8.481, 2.231, 23.736], [1.215, 3.663, 19.666], [1.494, 7.48, 23.743], [1.487, 11.36, 22.266], [8.462, 6.021, 20.212], [3.243, 7.524, 21.786], [3.237, 10.248, 21.984], [10.238, 7.519, 21.789], [8.49, 7.479, 23.744], [1.723, 6.094, 20.187], [6.753, 5.557, 19.29], [6.736, 2.27, 21.78], [4.989, 9.917, 23.792], [6.739, 8.771, 23.371], [7.088, 10.219, 18.728], [9.083, 9.998, 16.214], [10.238, 8.776, 23.368], [4.804, 6.128, 20.136], [10.35, 1.353, 17.977], [6.736, 3.522, 23.364], [8.49, 6.109, 22.271], [4.988, 7.477, 23.748], [3.385, 2.613, 15.958], [10.094, 5.664, 17.846], [9.491, 1.208, 14.916], [6.193, 1.887, 17.571], [1.221, 9.064, 16.527], [6.994, 10.132, 11.756], [1.733, 8.175, 12.118], [6.567, 8.953, 13.978], [0.288, 7.113, 15.832], [8.736, 2.127, 11.108], [2.159, 7.296, 17.725], [10.296, 6.96, 19.54], [8.5, 2.992, 15.628], [1.232, 7.042, 13.87], [9.875, 8.699, 18.48], [8.527, 3.208, 19.008], [2.55, 10.611, 13.208], [4.203, 5.106, 14.498], [2.466, 10.545, 17.622], [6.805, 3.028, 13.995], [8.224, 7.415, 15.93]]}, "run_times": ["melt and quench of 2 cells with the learned potential PET-MAD, 64 runs (163 atoms): 3,443 to 9,035 s each on 4 vCPUs (AMD EPYC, Intel Xeon).", "r²SCAN relaxation in VASP, 128 runs (163 atoms): 1,469 to 5,126 s each on 16 vCPUs (AMD EPYC, Intel Xeon).", "HSE06 single point in VASP, 4 runs (163 atoms): 1,320 to 2,649 s each on 16 vCPUs (AMD EPYC, Intel Xeon)."]}